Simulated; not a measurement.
{"fragment": "SiH4", "formula": "SiH4", "covered_by": "Br*, 8 in the cell, or 7.2 a nm²", "face": "Mo(321)", "about": "Part of a network of reactions for the thermal atomic layer deposition of Mo on itself. The slab was cut from the crystal at rev-vdW-DF2's lattice (a = 3.149 Å), and is 8.2 Å thick, with its lowest 45% of atoms held. It has narrow (110) terraces, between close-packed steps. In rev-vdW-DF2's tests of this slab with Cl, CO and an adatom, a finer k-mesh than the energies' moved an energy of adsorption by up to 0.02 eV (0.9%), a wider cell (where the site was the same) by 0.010 eV (0.5%), and more held layers by 0.007 eV (0.4%), where the percentages are of those energies' mean size.", "method": "Plane-wave PAW DFT in our DFT code. rev-vdW-DF2 made the structures and vibrations, from starts that learned potentials proposed, and r²SCAN+rVV10, optB88-vdW and RPBE are single points on those structures. optB88-vdW is close kin to rev-vdW-DF2, so their agreement shows little. RPBE has no dispersion, so it binds large fragments too weakly, to the slab and to each other. A star marks what is adsorbed. Energies are electronic, with no zero-point energy unless they say so. PET-MAD ran with D3 dispersion. The slab is Mo66, with its lowest 30 atoms held, in a cell of 1.11 nm² by 27.5 Å, with a dipole correction. Its k-mesh is 2×2 shifted for structures and 3×3 for energies, which are extrapolated from a Gaussian smearing of 0.2 eV. Each energy had a search for lower electronic states. rev-vdW-DF2's also tested for a magnet, and the other methods have spin only where it found one. In a bond or a structure the slab's atoms are marked (s) and the layer's (l), and z is from the slab's highest atom under the layer alone. Atoms count as bonded within 1.22 times the sum of their covalent radii plus 0.1 Å, and hollows of different stacking aren't told apart. Wavenumbers are with the slab held still, so by the reduced mass the stretch of a bond to one of its atoms is too low, by up to about half where that atom is much the lighter. The layer is held still too, so the stretch of a heavy atom's bond to one of its light atoms can be several times too low. The layer's copies are spectators, and whatever the equation names is added to them. Every structure has that same count, which stay whole on the slab but are arranged anew, and its energy is taken against the layer alone, as its own search arranged it, which needn't be the lowest way. What is added can squeeze the spectators into the rest of a small cell, which can cost more than on a wide face at this coverage. Only a metal atom that is added, bare or in a complex, may bond to spectators, and not if one of its ligands is their like. Any other bond to one counts as another species, and so as another step. Whether such a layer would form, or last at a process's temperature, isn't tested here.", "the_layer_alone_in_rev-vdW-DF2": {"copies_by_their_bonds": {"Br to 3 Mo": 5, "Br to 2 Mo": 3}}, "known_errors": ["Against 9 binding energies of H, O and small molecules on Ru, Rh and Ir, derived from measurements, the mean absolute error was 0.33 eV (29% of the mean size) in rev-vdW-DF2, 0.49 (43%) in r²SCAN+rVV10, 0.33 (29%) in optB88-vdW and 0.29 (25%) in RPBE. In rev-vdW-DF2, all of them were too strong. RPBE's error is mostly that of NH₃ and two alkanes, which it binds too weakly or not at all. In rev-vdW-DF2, 7 differences between them of over 0.2 eV (0.61 on average) were 25% off, and 100% had the right sign. So rev-vdW-DF2 missed our pass mark (0.2 eV and 25%, with differences under 50% off and 85% right in sign). Trends between faces are barely tested. No measured case had a halogen, a precursor or a large ligand, or was on Mo or a compound.", "That check is of clean faces. Among spectators only two values were checked, water's binding among O on Ru and CO's barrier to burning among O on Rh (with 0.44 of a layer, against the measured 0.5), and the mean absolute error was 0.18 eV (20% of the mean size) in rev-vdW-DF2, 0.33 (37%) in r²SCAN+rVV10, 0.18 (21%) in optB88-vdW and 0.27 (30%) in RPBE. These are too few for a pass.", "A lower arrangement may exist. A fragment that is no step's reactant has seldom had such a start.", "Of 161 random states and tops on covered faces, a search twice as long from another seed found one lower by over 0.1 eV for 29 (18%), by 1.12 eV at most, and only a higher one for 25. It found one for 1 of the 2 that had none.", "In 14 random cases with no spin in the narrower cells, VASP's r²SCAN+rVV10 gave the saddles' heights over their two ends within 0.008 eV of this program's on average (1.0% of their mean size), and 0.04 eV at worst."], "search": "The learned potential PET-MAD relaxed 56 starts, and then 32 changes to the lowest. The starts brought the free molecule down onto the layer or into a hole in it, or took its poses from the clean face, so a lower form may lie behind a barrier. Some were set aside, as it broke up (27 starts). Another learned potential relaxed the lowest again. DFT relaxed 6 of the proposed structures.", "reaction": "SiH4(g) → SiH4*", "its_energy_eV": {"covered": {"rev-vdW-DF2": -0.31, "r²SCAN+rVV10": -0.38, "optB88-vdW": -0.37, "RPBE": 0.46, "range": "0.84 eV, 221% of their mean size (0.07 eV without RPBE)", "signs": "differ, but only by RPBE's"}}, "entrance": "PET-MAD pressed the molecule through the layer onto the slab and lifted it off in several ways, and DFT relaxed only the highest point of the lowest one or two, with the height of its centre held and springs that keep its bonds from stretching far, which can raise it. A point whose layer then moved by over 0.8 Å is passed over, so the easiest way in may be lower. It lay 3.8 Å from the slab, and at -0.14 eV against the free molecule in rev-vdW-DF2. So no clear barrier over the gas was seen, but the potential may hide one further in.", "in_rev-vdW-DF2": {"bonded": "H to 1 Mo", "bonds_to_the_slab_Å": {"H3–Mo(s)": [2.09]}, "own_bonds_Å": {"Si1–H2": 1.49, "Si1–H3": 1.54, "Si1–H4": 1.49, "Si1–H5": 1.49}, "bader_charge_e": 0.01, "bader_charges_e": {"Si1": 2.59, "H2": -0.64, "H3": -0.66, "H4": -0.64, "H5": -0.65}, "work_function_eV": {"the_layer_alone": 4.8, "with_it": 4.65}, "wavenumbers_cm-1": "87 99 119 193 288 394 770 833 883 919 933 1890 2174 2195 2206", "to_the_nearest_spectators_Å": ["H5–Br(l) 3.08", "Si1–Br(l) 3.35", "Si1–Br(l) 3.65"], "structure_Å": "Si1 0.00 0.00 2.86; H2 -1.10 -0.61 3.65; H3 -0.22 -0.29 1.37; H4 1.33 -0.52 3.25; H5 -0.05 1.49 2.96; Mo(s) -0.81 -1.80 0.05; Br(l) -0.58 4.11 1.46; Br(l) 0.12 -3.28 2.22; Br(l) 2.97 1.79 1.71"}, "notes": ["On the clean face it relaxed to SiH2* + 2 H*."], "doubts": ["Some of these results are doubtful; see the notes after them."], "notes_on_the_results": {"doubts": ["In rev-vdW-DF2 3 of 6 starts of SiH4* didn't stay as they were. The lowest of those became SiH3* + H*, 0.61 eV below the given state, which may be short-lived.", "On PET-MAD 27 of 56 starts of SiH4* broke up, so it may split where it reaches the slab, as most of those starts put it in a ready hole in the layer. Its state is only the lowest that stayed whole."]}, "run_times": ["a search for a fragment's layers with the learned potential PET-MAD (80 atoms): 1,200 s on 16 vCPUs (AMD EPYC).", "anneals by molecular dynamics, and relaxations with a learned potential, and not DFT (74 atoms): 99 s on one shared H100.", "relaxations with a learned potential, and not DFT, 2 runs (74 to 79 atoms): 1 to 2 s each on one shared H100.", "rev-vdW-DF2 relaxation of a slab in our DFT code, 10 runs (74 to 79 atoms): 63 to 209 s each on 16 vCPUs (AMD EPYC, Intel Xeon).", "rev-vdW-DF2 single point on a slab in our DFT code, with a search for lower electronic states, 5 runs (74 to 79 atoms): 35 to 480 s each on 16 vCPUs (AMD EPYC, Intel Xeon).", "a search for a fragment's poses with the learned potential PET-MAD (71 atoms): 229 s on 16 vCPUs (AMD EPYC).", "a search for a fragment's poses among spectators with the learned potential PET-MAD (79 atoms): 416 s on 16 vCPUs (Intel Xeon).", "r²SCAN+rVV10 single point on a slab in our DFT code, with a search for lower electronic states, 3 runs (74 to 79 atoms): 164 to 433 s each on 16 vCPUs (AMD EPYC, Intel Xeon).", "optB88-vdW single point on a slab in our DFT code, with a search for lower electronic states, 3 runs (74 to 79 atoms): 52 to 182 s each on 16 vCPUs (AMD EPYC, Intel Xeon).", "RPBE single point on a slab in our DFT code, with a search for lower electronic states, 3 runs (74 to 79 atoms): 43 to 117 s each on 16 vCPUs (AMD EPYC, Intel Xeon).", "rev-vdW-DF2 force constants of an adsorbate by finite differences in our DFT code (79 atoms): 444 s on 16 vCPUs (AMD EPYC).", "rev-vdW-DF2 relaxation with a molecule's height held in our DFT code, with the learned potential PET-MAD choosing the steps, 2 runs (79 atoms): 147 to 267 s each on 16 vCPUs (Intel Xeon)."]}